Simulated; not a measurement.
{"formula": "BaP2TeS8", "space_group": "R-3", "property": "effective masses", "method": {"name": "r²SCAN without spin–orbit coupling or phonons, as the bare bands' conductivity masses, averaged over each edge's carriers at 300 K", "program": "The DFT code and BoltzTraP2 26.3.1", "known_error": "In our tests against HSE06 with spin–orbit coupling, r²SCAN's mean masses were 8% off for the electrons of 12 semiconductors and 13% off for the holes of nine, which were mostly too light."}, "notes": ["A carrier's mass is the harmonic mean over directions.", "The distance to the next band is the least at one k-point, among the states within 0.1 eV of the edge.", "Spin–orbit coupling on its heavy atoms can change the masses markedly.", "Coordinates of k are in the reciprocal axes of the conventional cell.", "The remaining notes are on the crystal's structure and ground state.", "The gap in r²SCAN is typically 20 to 30% too narrow, by our tests.", "With spin–orbit coupling a gap in r²SCAN is usually too narrow, so it needn't be nearer the real one than the gap without."], "values": {"electron_mass_mₑ": 1.1, "electron_masses_by_direction_mₑ": {"in the ab plane": 0.88, "along c": 2.4}, "electron_density_of_states_mass_mₑ": 4.9, "effective_density_of_conduction_states_at_300_K_per_cm3": 2.7e+20, "conduction_bottom_at": "near k = (0.52, −0.43, 0.42)", "distance_to_the_next_conduction_band_eV": 0.0, "hole_mass_mₑ": 2.0, "hole_masses_by_direction_mₑ": {"in the ab plane": 1.9, "along c": 2.1}, "hole_density_of_states_mass_mₑ": 6.1, "effective_density_of_valence_states_at_300_K_per_cm3": 3.8e+20, "valence_top_at": "near k = (0.35, −0.31, 0.71)", "distance_to_the_next_valence_band_eV": 0.09}, "structure": {"cell": {"a": 6.047, "c": 26.952}, "sites": [["Ba", "3a", 0, 0, 0], ["P", "6c", 0, 0, 0.2498], ["Te", "3b", 0, 0, 0.5], ["S", "6c", 0, 0, 0.3238], ["S", "18f", 0.0059, 0.3626, 0.5597]], "relaxed_in": "r²SCAN", "starting_structure": "a calculated one from the Alexandria database"}, "ground_state": {"method": "r²SCAN", "program": "dft", "energy_above_hull_meV_per_atom": 85, "magnetic_order": "none"}, "run_times": {"this_property": ["r²SCAN single point with band energies, 2 runs (12 atoms, 32 k-points): 7 s (bands at 2 k-points) and 12 s (bands at 35 k-points) on 4 vCPUs (AMD EPYC).", "r²SCAN single point with band energies, 5 runs (12 atoms, 32 k-points): from 7 s (bands at 71 k-points) to 14 s (bands at 320 k-points) on 16 vCPUs (AMD EPYC), summing to 57 s.", "BoltzTraP2, band interpolation and Boltzmann transport (12 atoms, 7 bands, 598 irreducible k-points): 17 s on 4 vCPUs (Intel Xeon).", "Together these used 18 vCPU-minutes."]}}